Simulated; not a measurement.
{"formula": "Rh2CoGa", "space_group": "P4/mmm", "property": "plasma frequency and Fermi velocity", "method": {"name": "r²SCAN", "program": "The DFT code and BoltzTraP2 26.3.1", "known_error": "In our tests on 28 metals, its plasma frequencies missed the measured ones by 13% in the median and were mostly too high, most of all in the magnets Fe and FeSn, at 1.7 and 2.6 times the measured."}, "notes": ["BoltzTraP2 interpolated the bands from 855 irreducible k-points. The sums over the Fermi surface are at 300 K, without spin–orbit coupling. The plasma frequency is Drude's, unscreened. All electrons are taken to have one mean free path λ, which isn't calculated. Correlations that make electrons heavier are left out.", "These are the figures of the magnetic order that is given, and can change much with that order.", "The remaining notes are on the crystal's structure and ground state.", "r²SCAN puts the magnetic metals Cr, Fe and Co too low in energy beside many of their compounds, so one that has been made can seem unstable, most of all where that element is among its competing phases.", "r²SCAN can give a metal moments that are too large, or that the real one lacks, and can choose the wrong order."], "structure": {"cell": {"a": 4.214, "c": 2.992}, "sites": [["Rh", "2e", 0, 0.5, 0.5], ["Co", "1a", 0, 0, 0], ["Ga", "1c", 0.5, 0.5, 0]], "relaxed_in": "r²SCAN", "starting_structure": "a calculated one from the Alexandria database"}, "values": {"plasma_frequency_eV": 4.44, "rms_fermi_velocity_1e5_m_per_s": 4.39, "resistivity_times_mean_free_path_1e-16_ohm_m2": 13.0, "lowest_plasma_frequency_eV": 4.32, "highest_plasma_frequency_eV": 4.68, "resistivity_times_mean_free_path_along_best_axis_1e-16_ohm_m2": 12.0, "resistivity_times_mean_free_path_along_worst_axis_1e-16_ohm_m2": 13.5, "spin_polarisation_of_current_percent": 13}, "ground_state": {"method": "r²SCAN", "program": "dft", "energy_above_hull_meV_per_atom": 5, "magnetic_order": "ferromagnetic"}, "notes_on_the_results": {"notes": ["The plasma frequency is 4.32 eV in the ab plane and 4.68 along c, with a root mean square of 4.44.", "The resistivity times λ is 13.5 × 10⁻¹⁶ Ω m² in the ab plane and 12.0 along c, with a harmonic mean of 13.0.", "The mean plasma frequency is 3.34 eV for the majority spin and 2.92 eV for the minority spin, which add in squares. In these sums the two spins have 0.07 and 0.45 states per eV and atom, with root-mean-square velocities of 8.72 and 3.12 × 10⁵ m/s. With one relaxation time, the current's spin polarisation is 13%, in favour of the majority spin."]}, "run_times": {"this_property": ["r²SCAN single point with band energies (4 atoms, 3,872 k-points, bands at 140 k-points, spin-polarised): 47 s on 4 vCPUs (AMD EPYC).", "r²SCAN single point with band energies, 4 runs (4 atoms, 3,872 k-points, spin-polarised): from 15 s (bands at 336 k-points) to 19 s (bands at 855 k-points) on 16 vCPUs (AMD EPYC), summing to 64 s.", "BoltzTraP2, band interpolation and Boltzmann transport, 3 runs (4 atoms, 10 bands): from 16 s (140 irreducible k-points) to 17 s (336 irreducible k-points) on 4 vCPUs (Intel Xeon), summing to 49 s.", "Together these used 23 vCPU-minutes."]}}